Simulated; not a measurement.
{"formula": "RbInMo2O8", "space_group": "P-3m1", "property": "electronic permittivity and Born charges", "method": {"name": "HSE06 perturbation theory, with the ions held, on the structure from r²SCAN", "program": "dft", "known_error": "In our tests of HSE06 on 19 crystals without moments, the electronic permittivity was typically 2% from the measured one, and at worst 35% too low."}, "notes": ["The indices and the reflectance, at normal incidence, hold well below the gap and above the vibrations, and the polarisability is by Clausius and Mossotti's relation. A single permittivity is a mean over directions, and the single index and the reflectance follow from the mean electronic permittivity. The principal indices are listed lowest first, and the birefringence is their spread.", "Tensors have x along a and y in the plane of a and b, and a Born tensor is that of the atom at its site's listed position, with a row for each direction of the field. An element's sites are numbered in the structure's order.", "The structure's stability wasn't tested in HSE06.", "The remaining notes are on the crystal's structure and ground state.", "A real form can lie above another if it is made at high pressure or temperature. DFT can also misrank two forms, as r²SCAN puts rutile above anatase, and hcp Co above bcc.", "In a wide-gap oxide of Ti, V, Nb, Ta, Mo or W, the gap in r²SCAN is typically 0 to 15% below the measured edge of absorption, by our tests."], "structure": {"cell": {"a": 5.855, "c": 7.593}, "sites": [["Rb", "1a", 0, 0, 0], ["In", "1b", 0, 0, 0.5], ["Mo", "2d", "1/3", "2/3", 0.2559], ["O", "2d", "1/3", "2/3", 0.0294], ["O", "6i", 0.1667, 0.8333, 0.3292]], "relaxed_in": "r²SCAN", "starting_structure": "a calculated one from the Materials Project"}, "values": {"electronic_permittivity": 2.79, "refractive_index": 1.67, "principal_refractive_indices": [1.638, 1.688, 1.688], "birefringence": 0.05, "reflectance_below_the_gap": 0.063, "electronic_polarisability_Å3_per_formula_unit": 20.1, "electronic_permittivity_tensor": [[2.85, 0, 0], [0, 2.85, 0], [0, 0, 2.68]], "born_charges_e": [{"site": "Rb", "mean": 1.26, "tensor": [[1.27, 0, 0], [0, 1.27, 0], [0, 0, 1.24]]}, {"site": "In", "mean": 4.49, "tensor": [[4.74, 0, 0], [0, 4.74, 0], [0, 0, 4.0]]}, {"site": "Mo", "mean": 3.97, "tensor": [[4.15, 0, 0], [0, 4.15, 0], [0, 0, 3.61]]}, {"site": "O1", "mean": -1.25, "tensor": [[-0.63, 0, 0], [0, -0.63, 0], [0, 0, -2.47]]}, {"site": "O2", "mean": -1.87, "tensor": [[-2.85, 1.17, 0.93], [1.17, -1.49, -0.53], [0.79, -0.46, -1.25]]}]}, "ground_state": {"method": "r²SCAN", "program": "dft", "energy_above_hull_meV_per_atom": 7, "magnetic_order": "none"}, "notes_on_the_results": {"notes": ["The remaining notes are on the crystal's structure and ground state.", "The crystal lies 7 meV per atom above another structure of this formula, a measured one (COD 1526668) in space group Pnma."]}, "run_times": {"this_property": ["HSE06 single point (12 atoms, 18 k-points): 6 s on 16 vCPUs (AMD EPYC).", "HSE06 DFPT permittivity and Born charges with their ground state (12 atoms, 18 k-points, further k-points of its own for the field's response): 53 s on 16 vCPUs (Intel Xeon).", "Together these used 16 vCPU-minutes."]}}